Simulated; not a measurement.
{"material": "BiYO₃/BaZr₀.₅Sn₀.₅O₃ on BiYO₃(001)", "family": "junctions of perovskite oxides", "design": {"substrate": "BiYO3", "face": "001", "first": "BiYO3", "second": "BaZr0.5Sn0.5O3"}, "junction": "BiYO₃/BaZr₀.₅Sn₀.₅O₃ on BiYO₃(001)", "structure": "perovskite", "substrate": "BiYO₃", "face": "(001)", "method": {"program": "dft", "version": "0.2.0 for most permittivities and relaxations of superlattices", "settings": "PAW at 520 eV. Each layer is relaxed in r²SCAN as a strained bulk crystal. Its band edges are those of a dielectric-dependent hybrid, which is PBE0 with its share of exact exchange set once to the inverse of the layer's electronic permittivity in r²SCAN. r²SCAN adds the shifts from a finer k-mesh and from spin–orbit coupling. The potentials at the atoms of an r²SCAN superlattice line up the two layers, whose middles are held while the interfaces relax, and the barriers are the mean of its two interfaces'."}, "check_against_measurements": {"summary": "The barrier for holes was compared with five measured junctions (Schafranek et al., 2011; Treske et al., 2015; Baniecki et al., 2017; Kim et al., 2019; Hoffmann et al., 2026), which are too few for a verdict. Two of the five are photoemission values that their authors think 0.3 and 0.4 eV too small, and two more junctions were left out since laboratories disagree. Its mean error was 0.58 eV in a value, more than the measured values' mean size of 0.34 eV, and 0.43 eV in a change between two junctions, which beats predicting no change (0.73 eV) only through one of the five. Two barriers calculated as 1.1 eV were measured as 0.16 and 0.30 eV, and one calculated as −0.54 eV as 0.15 eV. HSE06, which hadn't been chosen beforehand, did better on the same five, with 0.37 eV in a value and 0.16 eV in a change. The barrier for electrons did worse than predicting no change, with a mean error of 1.2 eV on six junctions, whose values were derived from valence offsets and gaps, or from tunnelling fits that their authors call underestimates (Kim et al., 2017 and 2019; Cho et al., 2021). Alloys and the gaps are unchecked.", "properties": {"barrier for holes": {"bar": "missed, with too few cases, an error in a change of 0.43 eV, against a bar of 0.35 and 0.73 for predicting no change, and an error in a value of 0.58 eV, against a bar of 0.17", "least_change_taken_as_resolved": "0.75 eV"}}, "failed": {"barrier for electrons": "an error in a change of 0.83 eV, against a bar of 0.13 and 0.27 for predicting no change"}}, "warnings": "An alloy is one small ordered cell, the interfaces are undoped, and the atoms don't vibrate. Whether a layer could be grown, or would relax its strain, separate or take another structure, is untested. Each bulk layer keeps a centre of inversion, so a ferroelectric is calculated unpolarised. The superlattice's free planes can polarise. In five junctions with a titanate, barring their moves in the plane changed the r²SCAN line-up by up to 0.05 eV. Relaxed in the DFT code's r²SCAN, eleven alloys' lattice constants lay from 0.1% below to 0.8% above the interpolated ones, so an alloy's strains can be out by that much. Two B cations in equal amounts are in rock-salt order, whose gap may be far from a random alloy's. The layers share an AO plane at one interface and a BO₂ plane at the other, and the barriers are the mean of the two. Those planes leave no charge even where the cations' valences differ, so any electron gas is left out.", "definitions": "The barrier for electrons is the second layer's conduction edge less the first's, and that for holes is the first's valence edge less the second's. Of the four methods, the last is the result, and the only one that the check against measurements speaks of. The substrate only sets the lattice in the plane. Strain is positive under tension, against a lattice that in an alloy is interpolated linearly between calculated ones.", "barriers_from_the_first_layer_into_the_second_eV": {"r²SCAN": {"electrons": 0.596, "holes": 0.744}, "HSE06": {"electrons": 0.719, "holes": 1.089}, "dielectric-dependent hybrid": {"electrons": 0.831, "holes": 1.258}, "that hybrid with spin–orbit coupling": {"electrons": 1.317, "holes": 1.225}}, "calculated_alignment": "straddling (type I)", "layers": [{"material": "BiYO₃", "is_an_ordered_model_of_an_alloy": false, "strains_along_the_cell_vectors_in_the_plane_percent": [0.0, 0.0], "principal_strains_in_the_plane_percent": [0.0, 0.0], "strain_along_the_growth_percent": -0.56, "mean_bonds_A": {"Y–O": 2.284}, "mean_B_O_B_angles_degrees": {"in the plane": 135.8, "across the plane": 132.1}, "electronic_permittivity_r2scan": 5.23, "share_of_exact_exchange": 0.191, "orbitals_of_the_edges_r2scan": {"valence": {"O 2p": 0.783, "Bi 6s": 0.19, "Bi 6p": 0.022}, "conduction": {"O 2s": 0.142, "O 2p": 0.146, "Y 4s": 0.007, "Y 5s": 0.038, "Y 4d": 0.146, "Bi 6p": 0.52}}, "gap_eV": {"r²SCAN": 3.204, "HSE06": 3.79, "dielectric-dependent hybrid": 4.094, "that hybrid with spin–orbit coupling": 3.64}, "structure_before_relaxing_A": {"symbols": ["O", "O", "O", "O", "O", "O", "O", "O", "O", "O", "O", "O", "Y", "Y", "Y", "Y", "Bi", "Bi", "Bi", "Bi"], "cell": [[5.971, 0.0, 0.0], [0.0, 5.971, 0.0], [0.0, 0.0, 8.444]], "positions": [[1.343475, 1.642025, -0.211107], [4.328975, 1.343475, 0.211107], [1.642025, 4.627525, -0.211107], [4.627525, 4.328975, 0.211107], [0.29854, 0.0, 2.111], [2.68696, 2.9855, 2.111], [1.343475, 1.642025, 4.433107], [4.328975, 1.343475, 4.010893], [1.642025, 4.627525, 4.433107], [4.627525, 4.328975, 4.010893], [-0.29854, 0.0, 6.333], [3.28404, 2.9855, 6.333], [0.0, 0.0, 0.0], [2.9855, 2.9855, 0.0], [0.0, 0.0, 4.222], [2.9855, 2.9855, 4.222], [2.9855, 0.0, 2.111], [0.0, 2.9855, 2.111], [2.9855, 0.0, 6.333], [0.0, 2.9855, 6.333]]}, "structure_after_relaxing_A": {"symbols": ["O", "O", "O", "O", "O", "O", "O", "O", "O", "O", "O", "O", "Y", "Y", "Y", "Y", "Bi", "Bi", "Bi", "Bi"], "cell": [[5.971, 0.0, 0.0], [0.0, 5.971, 0.0], [0.0, 0.0, 8.396431]], "positions": [[1.019842, 1.92254, 7.825036], [4.005342, 1.06296, 0.571394], [1.965658, 4.90804, 7.825036], [4.951158, 4.04846, 0.571394], [0.890955, 0.273739, 2.099108], [2.094545, 3.259239, 2.099108], [1.019842, 1.92254, 4.76961], [4.005342, 1.06296, 3.626821], [1.965658, 4.90804, 4.76961], [4.951158, 4.04846, 3.626821], [5.080045, -0.273739, 6.297323], [3.876455, 2.711761, 6.297323], [0.0, -0.0, -0.0], [2.9855, 2.9855, -0.0], [0.0, -0.0, 4.198215], [2.9855, 2.9855, 4.198215], [3.038059, -0.188016, 2.099108], [-0.052559, 2.797484, 2.099108], [2.932941, 0.188016, 6.297323], [0.052559, 3.173516, 6.297323]]}}, {"material": "BaZr₀.₅Sn₀.₅O₃", "is_an_ordered_model_of_an_alloy": true, "strains_along_the_cell_vectors_in_the_plane_percent": [1.29, 1.29], "principal_strains_in_the_plane_percent": [1.29, 1.29], "strain_along_the_growth_percent": -0.85, "mean_bonds_A": {"Zr–O": 2.107, "Sn–O": 2.085}, "mean_B_O_B_angles_degrees": {"in the plane": 180.0, "across the plane": 180.0}, "electronic_permittivity_r2scan": 4.29, "share_of_exact_exchange": 0.233, "orbitals_of_the_edges_r2scan": {"valence": {"O 2p": 1.0}, "conduction": {"O 2s": 0.167, "O 2p": 0.124, "Zr 5s": 0.011, "Zr 4d": 0.284, "Sn 5s": 0.408, "Ba 5p": 0.006}}, "gap_eV": {"r²SCAN": 4.544, "HSE06": 5.599, "dielectric-dependent hybrid": 6.183, "that hybrid with spin–orbit coupling": 6.182}, "structure_before_relaxing_A": {"symbols": ["O", "O", "O", "O", "O", "O", "O", "O", "O", "O", "O", "O", "Zr", "Sn", "Sn", "Zr", "Ba", "Ba", "Ba", "Ba"], "cell": [[5.971, 0.0, 0.0], [0.0, 5.971, 0.0], [0.0, 0.0, 8.272176]], "positions": [[1.343475, 1.642025, -0.206824], [4.328975, 1.343475, 0.206824], [1.642025, 4.627525, -0.206824], [4.627525, 4.328975, 0.206824], [0.298522, 0.0, 2.068044], [2.686978, 2.9855, 2.068044], [1.343475, 1.642025, 4.342912], [4.328975, 1.343475, 3.929264], [1.642025, 4.627525, 4.342912], [4.627525, 4.328975, 3.929264], [-0.298522, 0.0, 6.204132], [3.284022, 2.9855, 6.204132], [0.0, 0.0, 0.0], [2.9855, 2.9855, 0.0], [0.0, 0.0, 4.136088], [2.9855, 2.9855, 4.136088], [2.9855, 0.0, 2.068044], [0.0, 2.9855, 2.068044], [2.9855, 0.0, 6.204132], [0.0, 2.9855, 6.204132]]}, "structure_after_relaxing_A": {"symbols": ["O", "O", "O", "O", "O", "O", "O", "O", "O", "O", "O", "O", "Zr", "Sn", "Sn", "Zr", "Ba", "Ba", "Ba", "Ba"], "cell": [[5.971, 0.0, 0.0], [0.0, 5.971, 0.0], [-0.000273, 0.0, 8.264783]], "positions": [[1.499679, 1.499291, 8.264258], [4.471729, 1.500017, 0.000491], [1.498998, 4.470983, 8.264291], [4.471048, 4.471709, 0.000524], [0.000582, 0.0001, 2.079934], [2.984782, 2.9856, 2.052457], [1.486093, 1.485483, 4.132882], [4.485315, 1.486209, 4.131867], [1.485412, 4.484791, 4.132915], [4.484634, 4.485517, 4.1319], [5.970145, -0.0001, 6.184849], [2.985945, 2.9854, 6.212325], [0.0, 0.0, 0.0], [2.9855, 2.9855, 0.0], [-0.000137, 0.0, 4.132391], [2.985363, 2.9855, 4.132391], [2.985396, 0.000259, 2.066143], [-3.2e-05, 2.985759, 2.066249], [2.985331, -0.000259, 6.19864], [-0.000241, 2.985241, 6.198534]]}}], "superlattice": {"thicknesses_A": {"BaZr₀.₅Sn₀.₅O₃": 22.7, "BiYO₃": 27.3}, "atoms_held": [1, 3, 6, 8, 11, 14, 17, 20, 23, 26, 29, 31, 34, 36, 39, 42, 45, 48, 51, 53, 56, 59, 63, 66, 70, 73, 76, 79, 82, 85, 89, 92, 95, 98, 102, 105, 108, 111, 115, 118], "structure_before_relaxing_A": {"symbols": ["O", "O", "O", "O", "O", "O", "O", "O", "O", "O", "O", "O", "O", "O", "O", "O", "O", "O", "O", "O", "O", "O", "O", "O", "O", "O", "O", "O", "O", "O", "O", "O", "O", "Zr", "Zr", "Zr", "Sn", "Sn", "Sn", "Sn", "Sn", "Zr", "Zr", "Zr", "Ba", "Ba", "Ba", "Ba", "Ba", "Ba", "Ba", "Ba", "Ba", "Ba", "Ba", "O", "O", "O", "O", "O", "O", "O", "O", "O", "O", "O", "O", "O", "O", "O", "O", "O", "O", "O", "O", "O", "O", "O", "O", "O", "O", "O", "O", "O", "O", "O", "O", "O", "O", "O", "O", "O", "O", "O", "Y", "Y", "Y", "Y", "Y", "Y", "Y", "Y", "Y", "Y", "Y", "Y", "Y", "Bi", "Bi", "Bi", "Bi", "Bi", "Bi", "Bi", "Bi", "Bi", "Bi", "Bi", "Bi", "Bi"], "cell": [[5.971, 0.0, 0.0], [0.0, 5.971, 0.0], [-0.000751, 0.0, 50.016554]], "positions": [[1.499201, 1.499291, 50.016029], [1.499679, 1.499291, 8.264258], [1.499406, 1.499291, 16.529041], [4.471456, 1.500017, 8.265274], [4.471183, 1.500017, 16.530057], [1.49852, 4.470983, 50.016062], [1.498998, 4.470983, 8.264291], [1.498725, 4.470983, 16.529074], [4.470775, 4.471709, 8.265307], [4.470502, 4.471709, 16.53009], [0.000582, 0.0001, 2.079934], [0.000309, 0.0001, 10.344717], [3.6e-05, 0.0001, 18.6095], [2.984782, 2.9856, 2.052457], [2.984509, 2.9856, 10.31724], [2.984236, 2.9856, 18.582023], [1.486093, 1.485483, 4.132882], [1.48582, 1.485483, 12.397665], [1.485547, 1.485483, 20.662448], [4.485315, 1.486209, 4.131867], [4.485042, 1.486209, 12.39665], [4.484769, 1.486209, 20.661433], [1.485412, 4.484791, 4.132915], [1.485139, 4.484791, 12.397698], [1.484866, 4.484791, 20.662481], [4.484634, 4.485517, 4.1319], [4.484361, 4.485517, 12.396683], [4.484088, 4.485517, 20.661466], [5.970145, 5.9709, 6.184849], [5.969872, 5.9709, 14.449632], [2.985945, 2.9854, 6.212325], [2.985672, 2.9854, 14.477108], [2.985399, 2.9854, 22.741891], [0.0, -0.0, 0.0], [5.970727, -0.0, 8.264783], [5.970454, -0.0, 16.529566], [2.985227, 2.9855, 8.264783], [2.984954, 2.9855, 16.529566], [5.970863, -0.0, 4.132391], [5.97059, -0.0, 12.397174], [5.970317, -0.0, 20.661957], [2.985363, 2.9855, 4.132391], [2.98509, 2.9855, 12.397174], [2.984817, 2.9855, 20.661957], [2.985396, 0.000259, 2.066143], [2.985123, 0.000259, 10.330926], [2.98485, 0.000259, 18.595709], [5.970968, 2.985759, 2.066249], [5.970695, 2.985759, 10.331032], [5.970422, 2.985759, 18.595815], [2.985331, 5.970741, 6.19864], [2.985058, 5.970741, 14.463423], [5.970759, 2.985241, 6.198534], [5.970486, 2.985241, 14.463317], [5.970213, 2.985241, 22.7281], [1.019091, 1.92254, 24.255866], [1.019091, 1.92254, 32.652297], [1.019091, 1.92254, 41.048728], [4.004591, 1.06296, 25.398655], [4.004591, 1.06296, 33.795086], [4.004591, 1.06296, 42.191517], [4.005342, 1.06296, 0.571394], [1.964907, 4.90804, 24.255866], [1.964907, 4.90804, 32.652297], [1.964907, 4.90804, 41.048728], [4.950407, 4.04846, 25.398655], [4.950407, 4.04846, 33.795086], [4.950407, 4.04846, 42.191517], [4.951158, 4.04846, 0.571394], [0.890204, 0.273739, 26.926369], [0.890204, 0.273739, 35.3228], [0.890204, 0.273739, 43.719231], [2.093794, 3.259239, 26.926369], [2.093794, 3.259239, 35.3228], [2.093794, 3.259239, 43.719231], [1.019091, 1.92254, 29.596871], [1.019091, 1.92254, 37.993302], [1.019091, 1.92254, 46.389733], [4.004591, 1.06296, 28.454082], [4.004591, 1.06296, 36.850513], [4.004591, 1.06296, 45.246944], [1.964907, 4.90804, 29.596871], [1.964907, 4.90804, 37.993302], [1.964907, 4.90804, 46.389733], [4.950407, 4.04846, 28.454082], [4.950407, 4.04846, 36.850513], [4.950407, 4.04846, 45.246944], [5.079294, 5.697261, 22.728153], [5.079294, 5.697261, 31.124584], [5.079294, 5.697261, 39.521015], [5.079294, 5.697261, 47.917446], [3.875704, 2.711761, 31.124584], [3.875704, 2.711761, 39.521015], [3.875704, 2.711761, 47.917446], [5.970249, 0.0, 24.827261], [5.970249, 0.0, 33.223692], [5.970249, 0.0, 41.620123], [2.984749, 2.9855, 24.827261], [2.984749, 2.9855, 33.223692], [2.984749, 2.9855, 41.620123], [2.9855, 2.9855, 0.0], [5.970249, 0.0, 29.025476], [5.970249, 0.0, 37.421907], [5.970249, 0.0, 45.818338], [2.984749, 2.9855, 29.025476], [2.984749, 2.9855, 37.421907], [2.984749, 2.9855, 45.818338], [3.037308, 5.782984, 26.926369], [3.037308, 5.782984, 35.3228], [3.037308, 5.782984, 43.719231], [5.91769, 2.797484, 26.926369], [5.91769, 2.797484, 35.3228], [5.91769, 2.797484, 43.719231], [2.93219, 0.188016, 22.728153], [2.93219, 0.188016, 31.124584], [2.93219, 0.188016, 39.521015], [2.93219, 0.188016, 47.917446], [0.051808, 3.173516, 31.124584], [0.051808, 3.173516, 39.521015], [0.051808, 3.173516, 47.917446]]}, "structure_after_relaxing_A": {"symbols": ["O", "O", "O", "O", "O", "O", "O", "O", "O", "O", "O", "O", "O", "O", "O", "O", "O", "O", "O", "O", "O", "O", "O", "O", "O", "O", "O", "O", "O", "O", "O", "O", "O", "Zr", "Zr", "Zr", "Sn", "Sn", "Sn", "Sn", "Sn", "Zr", "Zr", "Zr", "Ba", "Ba", "Ba", "Ba", "Ba", "Ba", "Ba", "Ba", "Ba", "Ba", "Ba", "O", "O", "O", "O", "O", "O", "O", "O", "O", "O", "O", "O", "O", "O", "O", "O", "O", "O", "O", "O", "O", "O", "O", "O", "O", "O", "O", "O", "O", "O", "O", "O", "O", "O", "O", "O", "O", "O", "O", "Y", "Y", "Y", "Y", "Y", "Y", "Y", "Y", "Y", "Y", "Y", "Y", "Y", "Bi", "Bi", "Bi", "Bi", "Bi", "Bi", "Bi", "Bi", "Bi", "Bi", "Bi", "Bi", "Bi"], "cell": [[5.971, 0.0, 0.0], [0.0, 5.971, 0.0], [-0.000751, 0.0, 50.016554]], "positions": [[1.031389, 1.81664, 49.531592], [1.499679, 1.499291, 8.264258], [1.489307, 1.496436, 16.502429], [4.471456, 1.500017, 8.265274], [4.461218, 1.498215, 16.553557], [1.818345, 4.946494, 49.530004], [1.498998, 4.470983, 8.264291], [1.487732, 4.466, 16.485168], [4.470775, 4.471709, 8.265307], [4.458718, 4.468694, 16.542008], [0.197969, 0.013743, 2.030283], [0.000309, 0.0001, 10.344717], [0.069987, -0.037573, 18.596227], [2.777507, 3.022863, 2.088857], [2.984509, 2.9856, 10.31724], [2.889177, 2.991585, 18.568624], [1.508539, 1.438777, 4.209211], [1.48582, 1.485483, 12.397665], [1.425112, 1.506361, 20.706383], [4.497602, 1.475075, 4.064037], [4.485042, 1.486209, 12.39665], [4.465216, 1.482333, 20.487447], [1.452977, 4.447128, 4.223593], [1.485139, 4.484791, 12.397698], [1.444675, 4.469162, 20.742897], [4.476173, 4.483856, 4.068514], [4.484361, 4.485517, 12.396683], [4.468727, 4.459709, 20.568135], [5.915513, 5.968636, 6.182387], [5.969872, 5.9709, 14.449632], [3.024097, 2.979976, 6.222225], [2.985672, 2.9854, 14.477108], [3.2109, 2.653189, 22.70544], [-0.127959, 0.016342, -0.070384], [5.970727, 0.0, 8.264783], [5.971064, -0.006123, 16.525049], [2.985227, 2.9855, 8.264783], [2.970926, 2.984889, 16.521088], [5.9792, -0.020531, 4.123285], [5.97059, 0.0, 12.397174], [5.950836, 0.009308, 20.640302], [2.963071, 2.965903, 4.134041], [2.98509, 2.9855, 12.397174], [2.979491, 3.012073, 20.625582], [2.96043, -0.048828, 2.160116], [2.985123, 0.000259, 10.330926], [2.968285, 0.011212, 18.607747], [5.969385, 2.929639, 2.149685], [5.970695, 2.985759, 10.331032], [5.957188, 2.981368, 18.566872], [2.990396, 5.960193, 6.219988], [2.985058, 5.970741, 14.463423], [5.963655, 2.97751, 6.218705], [5.970486, 2.985241, 14.463317], [6.001672, 3.065099, 22.612546], [1.011382, 2.038652, 24.760861], [1.019091, 1.92254, 32.652297], [1.023819, 1.920928, 41.03799], [4.014222, 1.020311, 24.924734], [4.004591, 1.06296, 33.795086], [4.009251, 1.067219, 42.179378], [4.179817, 1.115509, 0.201829], [2.052132, 4.995845, 24.298176], [1.964907, 4.90804, 32.652297], [1.962367, 4.905366, 41.036566], [4.972393, 4.093523, 25.346369], [4.950407, 4.04846, 33.795086], [4.951083, 4.053854, 42.181057], [4.922105, 4.168586, 0.141553], [0.956215, 0.24728, 27.010129], [0.890204, 0.273739, 35.3228], [0.921276, 0.285522, 43.708507], [2.132963, 3.443, 26.999315], [2.093794, 3.259239, 35.3228], [2.077957, 3.270041, 43.697998], [1.034849, 1.945634, 29.620325], [1.019091, 1.92254, 37.993302], [1.106375, 1.880876, 46.466353], [4.036805, 1.121371, 28.359108], [4.004591, 1.06296, 36.850513], [4.031689, 1.072794, 45.226644], [1.983515, 4.931796, 29.610687], [1.964907, 4.90804, 37.993302], [1.977725, 4.907437, 46.427453], [4.856633, 4.161169, 28.362205], [4.950407, 4.04846, 36.850513], [4.981853, 4.057093, 45.239352], [5.543499, 6.008459, 22.693315], [5.071423, 5.71525, 31.130119], [5.079294, 5.697261, 39.521015], [5.178592, 5.75237, 47.907065], [3.905333, 2.719822, 31.135756], [3.875704, 2.711761, 39.521015], [3.86758, 2.706371, 47.818834], [6.155952, 0.014083, 24.887542], [5.970249, 0.0, 33.223692], [5.981864, 0.003984, 41.618001], [2.944597, 3.063695, 24.887944], [2.984749, 2.9855, 33.223692], [2.979818, 2.98879, 41.61327], [3.037948, 3.02332, -0.105176], [5.964955, 0.020484, 29.033232], [5.970249, 0.0, 37.421907], [6.013179, 0.015178, 45.810892], [3.033386, 3.006767, 29.057011], [2.984749, 2.9855, 37.421907], [2.973815, 2.997006, 45.784488], [3.078507, 5.737469, 26.91142], [3.037308, 5.782984, 35.3228], [3.065484, 5.793614, 43.715131], [6.004674, 2.827562, 26.819144], [5.91769, 2.797484, 35.3228], [5.906001, 2.806675, 43.705682], [3.299932, 0.362566, 22.889451], [2.925339, 0.198034, 31.140642], [2.93219, 0.188016, 39.521015], [2.924608, 0.218377, 47.955277], [0.080896, 3.184297, 31.136235], [0.051808, 3.173516, 39.521015], [0.025511, 3.171262, 47.981147]]}}, "run_times": ["r²SCAN relaxation of a strained layer in the DFT code, 4 runs (20 atoms): 30 to 81 s each on 16 vCPUs (AMD EPYC).", "r²SCAN bands and permittivity of a strained layer in the DFT code, 2 runs (20 atoms): 84 to 209 s each on 16 vCPUs (AMD EPYC).", "r²SCAN, HSE06, dielectric-dependent hybrid and spin–orbit levels of a strained layer in the DFT code, 2 runs (20 atoms): 147 to 575 s each on 16 vCPUs (AMD EPYC, Intel Xeon).", "r²SCAN relaxation of the superlattice (120 atoms): 244 s on 16 vCPUs (AMD EPYC)."]}